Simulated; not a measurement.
{"formula": "FeCoRh2", "space_group": "P4/mmm", "property": "Bader charges", "method": {"name": "r²SCAN, with Bader's analysis of the density", "program": "our DFT code", "known_error": "In our tests on over 100 crystals, our DFT code's and VASP's mean charges of an element differed by 0.01 e in the median, and by about 0.3 e at most, in perchlorates, where our DFT code's match a calculation with all the electrons."}, "notes": ["A Bader charge is not an oxidation state: in a salt it's usually smaller, and in an alloy it also counts how the atoms share the space.", "Our own script averages the atoms' charges, and gives any maximum of the density on a bond between two like atoms of a non-metal or metalloid to those atoms.", "Electrons between the atoms, as in an electride, count as an atom's unless the density has a maximum there.", "The remaining notes are on the crystal's structure and ground state.", "r²SCAN puts the magnetic metals Cr, Fe and Co too low in energy beside many of their compounds, so one that has been made can seem unstable, most of all where that element is among its competing phases.", "r²SCAN can give a metal moments that are too large, or that the real one lacks, and can choose the wrong order."], "caution": "The crystal's structure or ground state is in some doubt; see the notes after the results.", "structure": {"cell": {"a": 4.203, "c": 2.984}, "sites": [["Fe", "1a", 0, 0, 0], ["Co", "1c", 0.5, 0.5, 0], ["Rh", "2e", 0, 0.5, 0.5]], "relaxed_in": "r²SCAN", "starting_structure": "a calculated one from the Open Quantum Materials Database"}, "values": {"mean_charges_e": {"Fe": 0.68, "Co": 0.41, "Rh": -0.55}, "mean_basin_volumes_Å3": {"Fe": 10.2, "Co": 10.5, "Rh": 16.0}}, "ground_state": {"method": "r²SCAN", "program": "our DFT code", "energy_above_hull_meV_per_atom": 14, "magnetic_order": "ferromagnetic"}, "notes_on_the_results": {"notes": ["The remaining notes are on the crystal's structure and ground state.", "The crystal's relaxation moved far from the starting structure.", "The ground state leaves out spin–orbit coupling, which is strong on Rh, and can change or remove the moments, and with them the order and any gap."]}, "run_times": {"this_property": ["Our DFT code, r²SCAN single point with Bader charges (4 atoms, 3,872 k-points, spin-polarised): 69 s on 4 vCPUs (AMD EPYC)."]}}